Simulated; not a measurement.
{"formula": "FeIrSi", "space_group": "Pnma", "property": "relaxed structure and formation energy", "method": {"name": "r²SCAN", "program": "our DFT code", "known_error": "On magnetic metals in our tests, it missed measured formation enthalpies by 0.08 eV per atom and volumes by 2% on average. Its competing phases and elements may have used any of our builds. Put on one zero, their energies agreed within 0.13 meV per atom in nine of ten, but about one magnetic run in fifty ended in another state."}, "notes": ["A learned potential took the relaxation's first steps, and DFT finished it. No distortion of lower symmetry was looked for, except any that an order of spins or orbitals brings, so the crystal may be unstable against one.", "The values with spin–orbit coupling rest on a further run, with no atom moved and the spins started along c. All the others leave it out. In our tests on six compounds, our DFT code and VASP differed by 0.01 eV per atom on average in the coupling's effect on the formation energy.", "The hull is built from a list of measured and predicted phases of these elements, in the same method. Most of those were relaxed by a learned potential and then loosely by DFT, which in a few left the potential's cell as it was.", "In our tests the cohesive energies of 22 transition metals missed by 0.4 eV per atom on average, and a compound carries its elements' errors in proportion.", "The states at the Fermi level are averaged over about 0.1 eV.", "The formation energy is relative to ferromagnetic bcc Fe, fcc Ir and diamond Si.", "r²SCAN puts the magnetic metals Cr, Fe and Co too low in energy beside many of their compounds, so one that has been made can seem unstable, most of all where that element is among its competing phases. In our tests, the formation energies of CoSb, Co₂P, Zr₂Co, HfCo₂, FeGe, FeSi and Cr₃Si lay about 0.1 to 0.2 eV per atom above measured ones, but those of Pt's alloys with Cr or Fe (CrPt₃, FePt, FePt₃ and Fe₃Pt) lay about as far below.", "r²SCAN can give a metal moments that are too large, or that the real one lacks, and can choose the wrong order."], "values": {"formation_energy_eV_per_atom": -0.408, "energy_above_hull_meV_per_atom": 101, "cohesive_energy_eV_per_atom": 5.89, "band_gap_eV": 0.0, "states_at_fermi_level_per_eV_per_atom": 0.57, "unenhanced_sommerfeld_coefficient_mJ_per_K2_per_mol_of_atoms": 1.35, "density_g_per_cm3": 12.07, "volume_Å3_per_atom": 12.67, "magnetic_order": "ferromagnetic", "kind_of_order_is_decided_in_this_method": true, "net_moment_μB_per_formula_unit": 2.77, "formation_energy_with_spin_orbit_eV_per_atom": -0.396, "band_gap_with_spin_orbit_eV": 0.0, "states_at_fermi_level_with_spin_orbit_per_eV_per_atom": 0.56, "dimensions_of_bonding": 3, "is_polar": false, "nearest_neighbours_Å": {"Ir–Si": 2.44, "Fe–Si": 2.49}, "neighbours": {"Fe": "5 Si (2 at 2.49, 2 at 2.64 and 1 at 2.76 Å), 2 Fe at 2.53 Å and 6 Ir at 2.65 to 2.89 Å", "Ir": "5 Si at 2.44 to 2.55 Å, 6 Fe at 2.65 to 2.89 Å and 2 Ir at 2.92 Å", "Si": "5 Ir at 2.44 to 2.55 Å and 5 Fe (2 at 2.49, 2 at 2.64 and 1 at 2.76 Å)"}, "shortest_distances_of_other_pairs_Å": {"Si–Si": 3.27}, "lowest_mixture_of_other_formulas": [{"formula": "Fe2IrSi", "space_group": "P4/nmm", "share_of_atoms": 0.667, "formation_energy_eV_per_atom": -0.399, "structure_is_from": "our own calculations"}, {"formula": "IrSi", "space_group": "Pnma", "share_of_atoms": 0.333, "formation_energy_eV_per_atom": -0.731, "structure_is_from": "the Materials Project"}], "energy_above_that_mixture_meV_per_atom": 101}, "structure": {"cell": {"a": 5.024, "b": 3.915, "c": 7.728}, "sites": [["Fe", "4c", 0.0467, 0.25, 0.2322], ["Ir", "4c", 0.193, 0.25, 0.562], ["Si", "4c", 0.1957, 0.25, 0.888]], "relaxed_in": "r²SCAN", "before_relaxation": {"source": "a calculated one from the Alexandria database", "space_group": "Pnma", "cell": {"a": 5.063, "b": 3.956, "c": 7.649}, "sites": [["Fe", "4c", 0.0406, 0.25, 0.2259], ["Ir", "4c", 0.1905, 0.25, 0.561], ["Si", "4c", 0.1963, 0.25, 0.8873]]}}, "notes_on_the_results": {"notes": ["Another structure of this formula, one built by analogy with a form of MnIrSi, in space group Pnma too but with its atoms arranged differently, lies 29 meV per atom below the crystal. That structure has a formation energy of −0.437 eV per atom and 13.6 Å³ per atom, and is listed with 12 atoms in its primitive cell. On its own mesh of k-points, that structure's gap is zero in r²SCAN."]}, "run_times": {"relaxation_and_ground_state": ["The learned potential PET-OMat, first guess at the structure, which DFT may not use (12 atoms): 7 s on 4 vCPUs (Intel Xeon).", "Our DFT code, r²SCAN single point, 9 runs (12 atoms): from 12 s (210 k-points, light settings) to 28 s (210 k-points, spin-polarised, light settings) on 4 vCPUs (AMD EPYC), summing to 3.4 min.", "Our DFT code, r²SCAN single point, 16 runs (spin-polarised): from 8 s (12 atoms, 210 k-points, light settings) to 2.0 min (48 atoms, 192 k-points) on 16 vCPUs, summing to 7.8 min.", "Our DFT code, r²SCAN relaxation, 12 runs (spin-polarised): from 14 s (12 atoms, 240 k-points, 2 steps) to 98 s (48 atoms, 60 k-points, 6 steps) on 16 vCPUs (AMD EPYC), summing to 11 min.", "Our DFT code, r²SCAN single point with band energies (12 atoms, 768 k-points, bands at 250 k-points, spin-polarised): 24 s on 16 vCPUs (AMD EPYC).", "Our DFT code, r²SCAN single point with density of states (12 atoms, 120 k-points, 960-point k-mesh for the density of states, spin-polarised): 17 s on 16 vCPUs (AMD EPYC).", "Our DFT code, r²SCAN+SOC single point with density of states (12 atoms, 120 k-points, 960-point k-mesh for the density of states): 39 s on 16 vCPUs (AMD EPYC).", "Together these used 5.5 vCPU-hours."]}}